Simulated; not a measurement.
{"formula": "BaCuZn2", "space_group": "R-3m", "property": "electric field gradients and quadrupole couplings", "method": {"name": "r²SCAN", "program": "dft", "known_error": "In our tests on 74 crystals, 83 quadrupole couplings of various elements lay typically 10% from the measured ones, and within 25% four times in five, though small ones can be far off."}, "notes": ["The gradients are for atoms at rest. Vzz is the tensor's principal value of largest size. A coupling is the size of eQVzz/h, for the isotope's tabulated quadrupole moment Q (Stone, IAEA, INDC(NDS)-0833, 2021)."], "caution": "Some of these results are doubtful; see the notes after them.", "values": {"sites": {"Ba": {"Vzz_1e21_V_per_m2": -15.9, "asymmetry": 0.0, "isotope": "137Ba", "quadrupole_coupling_size_MHz": 90.8, "highest_NQR_line_MHz": 45.4}, "Cu": {"Vzz_1e21_V_per_m2": 3.27, "asymmetry": 0.0, "Vzz_axis": "along c", "isotope": "63Cu", "quadrupole_coupling_size_MHz": 17.4, "highest_NQR_line_MHz": 8.71}, "Zn": {"Vzz_1e21_V_per_m2": 8.03, "asymmetry": 0.0, "isotope": "67Zn", "quadrupole_coupling_size_MHz": 23.7, "highest_NQR_line_MHz": 7.11}}}, "structure": {"cell": {"a": 4.304, "c": 17.524}, "sites": [["Ba", "3a", 0, 0, 0], ["Cu", "3b", 0, 0, 0.5], ["Zn", "6c", 0, 0, 0.1893]], "relaxed_in": "r²SCAN", "starting_structure": "a calculated one from the Alexandria database"}, "ground_state": {"method": "r²SCAN", "program": "dft", "energy_above_hull_meV_per_atom": 17, "magnetic_order": "none"}, "notes_on_the_results": {"notes": ["By Löwdin's projections, Cu's d orbitals hold 9.81 electrons, and dxy + dx²−y² − (dxz + dyz)/2 − dz² is −0.03, with z along the axis of Vzz. These counts move charge from anions to cations, so they compare only between sites with like neighbours, and to about 0.03 electron. A positive imbalance makes Vzz more positive, but uneven p orbitals, which aren't counted, often outweigh it.", "At Ba and Zn, a coarser mesh of k-points may change the gradient by up to a quarter, or by 0.04 × 10²¹ V/m² where it is small.", "The remaining notes are on the crystal's structure and ground state.", "The crystal lies 17 meV per atom above another structure of this formula, one from Alexandria in space group P2_1/m."]}, "run_times": {"this_property": ["r²SCAN single point with electric field gradients, 2 runs (4 atoms): 17 s (5,324 k-points) and 35 s (12,544 k-points) on 16 vCPUs (Intel Xeon).", "r²SCAN single point (4 atoms, 2,560 k-points): 39 s on 4 vCPUs (Intel Xeon).", "Together these used 16 vCPU-minutes."]}}